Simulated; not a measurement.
{"series": "A radical breaks one of a surface atom's bonds (the etchant: F; the atom's end groups: F₂; the atom's bonds to the solid: 2; the atom that the radical attacks: the reacting one; the earlier steps: 1 × F₂; the kind of bond: one to the solid)", "what_changes": "the surface and its site, and where an atom has unlike bonds the one that breaks", "about": "These values are gathered from the members' own records, and the series may have further members that aren't given here. A pair of members is compared in the methods that have both. The methods disagree on it if two put it in opposite orders, each by more than any stated margin, and it's otherwise too close to tell if one is within that margin. Signs are counted likewise. A percentage is null where the mean size is within the margin. Agreement between methods doesn't show that they're right.", "quantities": [{"quantity": "the reaction energy, in eV", "methods_and_checks": [{"for": ["Si(110), with one F on each top Si atom; site 1; (*Si)(*SiF)SiF₂; bond to *Si (a back bond)"], "about": "Plane-wave PAW DFT on slabs in VASP 6.6.1, with no zero-point terms. A learned potential proposed the structures, r²SCAN+rVV10 converged them, and any other method is a single point on those. For five abstractions of H from silanes and germane by H or Br atoms in the gas, whose measured activation energies are 0.03 to 0.22 eV, r²SCAN+rVV10 and HSE06-D3(BJ) gave no barrier, and CCSD(T) on r²SCAN+rVV10's paths was 67% too low, so all missed our mark. The highest step of one atom's removal didn't predict the measured activation energies of eight whole etches of Si and SiO₂, and missed our mark. Three of those, all by halogens or their atoms, had a stage for which no path to a stable product was found, and the other five were off by 0.8 eV on average (about 80%). These checks, and any counts of repeated searches, are from calculations in our DFT code, another code. The quickest 26 of 28 steps that were searched afresh in both codes had the same sort of outcome, though in one a search found only a part of the path. Their r²SCAN+rVV10 barriers and other energies differed by a mean 0.018 eV (under 2%), and by at most 0.05 eV but for two reaction energies (0.13 and 0.28 eV), whose searches probably found different products. The other 2 weren't compared. RPBE has no dispersion term, so can put a state that dispersion binds, as it does a large adsorbed molecule, far too high. The methods' agreement is therefore also counted without it. A value “on a cluster” is a hybrid's on the slab, corrected to the named method on a cluster that is cut from it, and so isn't independent of that hybrid's."}, {"for": ["Si(110), with one F on each top Si atom; site 1; (*Si)(*SiF)SiF₂; bond to *SiF (a chain bond)"], "about": "Plane-wave PAW DFT on slabs in VASP 6.6.1, with no zero-point terms. A learned potential proposed the structures, r²SCAN+rVV10 converged them, and any other method is a single point on those. For five abstractions of H from silanes and germane by H or Br atoms in the gas, whose measured activation energies are 0.03 to 0.22 eV, r²SCAN+rVV10 and HSE06-D3(BJ) gave no barrier, and CCSD(T) on r²SCAN+rVV10's paths was 67% too low, so all missed our mark. The highest step of one atom's removal didn't predict the measured activation energies of eight whole etches of Si and SiO₂, and missed our mark. Three of those, all by halogens or their atoms, had a stage for which no path to a stable product was found, and the other five were off by 0.8 eV on average (about 80%). These checks, and any counts of repeated searches, are from calculations in our DFT code, another code. The quickest 26 of 28 steps that were searched afresh in both codes had the same sort of outcome, though in one a search found only a part of the path. Their r²SCAN+rVV10 barriers and other energies differed by a mean 0.018 eV (under 2%), and by at most 0.05 eV but for two reaction energies (0.13 and 0.28 eV), whose searches probably found different products. The other 2 weren't compared. RPBE has no dispersion term, so can put a state that dispersion binds, as it does a large adsorbed molecule, far too high. The methods' agreement is therefore also counted without it."}], "members": [{"member": "Si(110), with one F on each top Si atom; site 1; (*Si)(*SiF)SiF₂; bond to *Si (a back bond)", "note": "Its own record lists a doubt. Earlier steps pressed their atoms into a tight place, and the value includes the relief of any strain there. It's to the lowest product found. The path's own is -4.21 eV in r²SCAN+rVV10.", "r²SCAN+rVV10": -4.67, "HSE06-D3(BJ)": -4.53, "rev-vdW-DF2": -4.78, "RPBE": -4.78}, {"member": "Si(110), with one F on each top Si atom; site 1; (*Si)(*SiF)SiF₂; bond to *SiF (a chain bond)", "note": "Its own record lists a doubt. Earlier steps pressed their atoms into a tight place, and the value includes the relief of any strain there.", "r²SCAN+rVV10": -3.95, "HSE06-D3(BJ)": -3.73, "rev-vdW-DF2": -3.97, "RPBE": -3.33}], "agreement": {"margin": 0.03, "all methods but RPBE": {"on_each_member's_sign": {"agree": 2, "disagree": 0}, "on_each_pair's_order": {"agree": 1, "disagree": 0}}, "all methods": {"on_each_member's_sign": {"agree": 2, "disagree": 0}, "on_each_pair's_order": {"agree": 1, "disagree": 0}}, "HSE06-D3(BJ) against r²SCAN+rVV10": {"on_each_member's_sign": {"agree": 2, "disagree": 0}, "on_each_pair's_order": {"agree": 1, "disagree": 0}, "mean_difference": 0.18, "mean_absolute_difference_as_percent_of_the_mean_size": 4.2, "mean_absolute_difference_in_changes_between_members_as_percent_of_their_mean_size": 11.1}, "rev-vdW-DF2 against r²SCAN+rVV10": {"on_each_member's_sign": {"agree": 2, "disagree": 0}, "on_each_pair's_order": {"agree": 1, "disagree": 0}, "mean_difference": -0.065, "mean_absolute_difference_as_percent_of_the_mean_size": 1.5, "mean_absolute_difference_in_changes_between_members_as_percent_of_their_mean_size": 12.5}, "RPBE against r²SCAN+rVV10": {"on_each_member's_sign": {"agree": 2, "disagree": 0}, "on_each_pair's_order": {"agree": 1, "disagree": 0}, "mean_difference": 0.255, "mean_absolute_difference_as_percent_of_the_mean_size": 8.5, "mean_absolute_difference_in_changes_between_members_as_percent_of_their_mean_size": 101.4}}}]}